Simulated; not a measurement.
{"material": "RhAl", "structure_type": "CsCl type", "space_group": "Pm-3m (221)", "method": "Plane-wave PAW DFT, on a perfect, fully ordered crystal. r²SCAN, PBEsol and RPBE each relaxed it at 0 K within its space group, and searched its primitive cell for a lower electronic or magnetic state. Each keeps its own lattice. The main method is r²SCAN, whose lattice and moments any further method takes, with no such search. Spin–orbit coupling is left out unless it's named. The linearised Boltzmann equation was solved with harmonic phonons and their couplings from density-functional perturbation theory. It leaves out thermal expansion, anharmonicity, defects, and scattering by other electrons or by spins. A mean resistivity is that of the mean conductivity. A mean free path is the Fermi surface's ρλ over the resistivity, unless it's weighted by the current.", "lab_check": "This method missed its lab check. At room temperature the main method differed from the measured phonon-limited resistivities of 10 compounds by a factor of 1.6 on average (7 too low). Studies of one compound can differ by 70%. It differed from 16 less certain values, most of which include defects' resistance, by a factor of 1.9 on average (15 too low).", "conventional_cell_by_method": {"r²SCAN": {"a_A": 2.9785}, "PBEsol": {"a_A": 2.9722}, "RPBE": {"a_A": 3.0201}}, "primitive_cell_in_r²SCAN": {"vectors_A": [[2.9785, 0.0, 0.0], [0.0, 2.9785, 0.0], [0.0, 0.0, 2.9785]], "fractional_sites": [["Rh", 0.0, 0.0, 0.0], ["Al", 0.5, 0.5, 0.5]]}, "by_method": {"r²SCAN": {"resistivity_uohm_cm": {"295 K": 4.09, "373 K": 5.4, "673 K": 10.2}, "at_295_K": {"mean_free_path_nm": 42.3, "current_weighted_mean_free_path_nm": 60.8}, "on_the_0_K_Fermi_surface": {"electron_phonon_coupling": 0.116, "transport_coupling": 0.101, "log_mean_phonon_meV": 21.2, "squared_plasma_energy_eV2": 24.7}}, "PBEsol": {"resistivity_uohm_cm": {"295 K": 4.23, "373 K": 5.57, "673 K": 10.5}, "at_295_K": {"mean_free_path_nm": 40.0, "current_weighted_mean_free_path_nm": 57.2}, "on_the_0_K_Fermi_surface": {"electron_phonon_coupling": 0.116, "transport_coupling": 0.102, "log_mean_phonon_meV": 20.7, "squared_plasma_energy_eV2": 24.2}}, "RPBE": {"resistivity_uohm_cm": {"295 K": 4.89, "373 K": 6.4, "673 K": 12.0}, "at_295_K": {"mean_free_path_nm": 34.9, "current_weighted_mean_free_path_nm": 50.1}, "on_the_0_K_Fermi_surface": {"electron_phonon_coupling": 0.125, "transport_coupling": 0.111, "log_mean_phonon_meV": 19.5, "squared_plasma_energy_eV2": 23.2}}, "r²SCAN with spin–orbit coupling": {"resistivity_uohm_cm": {"295 K": 4.19, "373 K": 5.52, "673 K": 10.4}, "at_295_K": {"mean_free_path_nm": 41.6, "current_weighted_mean_free_path_nm": 59.7}, "on_the_0_K_Fermi_surface": {"electron_phonon_coupling": 0.116, "transport_coupling": 0.101, "log_mean_phonon_meV": 21.2, "squared_plasma_energy_eV2": 24.3}}}, "mean_resistivity_at_295_K": {"range_across_methods_as_percent_of_their_mean": 18.0, "over_copper's_in_the_same_functional": {"r²SCAN": 2.47, "PBEsol": 2.61, "RPBE": 2.62, "r²SCAN with spin–orbit coupling": 2.53}}, "convergence_in_r²SCAN_at_295_K": {"meshes": {"electrons": [20, 20, 20], "phonons": [5, 5, 5], "scattering": [20, 20, 20]}, "compared_with": {"electrons": [28, 28, 28], "phonons": [7, 7, 7], "scattering": [28, 28, 28]}, "largest_change_of_the_resistivity_along_an_axis_percent": 0.2}, "run_times": ["r²SCAN relaxation of the crystal, with a search for lower electronic states, in the DFT code (2 atoms): 14 s on 16 vCPUs (AMD EPYC).", "PBEsol relaxation of the crystal, with a search for lower electronic states, in the DFT code (2 atoms): 9 s on 32 vCPUs (AMD EPYC).", "RPBE relaxation of the crystal, with a search for lower electronic states, in the DFT code (2 atoms): 10 s on 32 vCPUs (AMD EPYC).", "r²SCAN phonons and phonon-limited resistivity, in the DFT code, 3 runs (2 atoms): 75 to 202 s each on 32 vCPUs (AMD EPYC).", "PBEsol phonons and phonon-limited resistivity, in the DFT code, 2 runs (2 atoms): 64 to 86 s each on 32 vCPUs (AMD EPYC).", "RPBE phonons and phonon-limited resistivity, in the DFT code, 2 runs (2 atoms): 75 to 85 s each on 32 vCPUs (AMD EPYC).", "r²SCAN with spin–orbit coupling phonons and phonon-limited resistivity, in the DFT code, 2 runs (2 atoms): 275 to 301 s each on 32 vCPUs (AMD EPYC)."]}